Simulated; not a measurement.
{"formula": "TbScGe", "space_group": "I4/mmm", "property": "optical response and colour of a metal", "method": {"name": "r²SCAN", "program": "our DFT code", "known_error": "In our tests on 21 metals, its reflectance near 633 nm missed the measured one by 4 percentage points in the median, but by 19 to 28 in copper, TiN and AuAl₂, and in an earlier test by 38 in VN."}, "notes": ["The spectrum is that of independent particles, without local fields or spin–orbit coupling. The free electrons' damping isn't calculated, but taken as 0.1 eV. The transitions between bands are smeared by 0.1 eV, and their lifetimes, which would smooth peaks and dips, are left out.", "A reflectance is a flat surface's at normal incidence, and the colour is that of its mirror reflection in daylight. They and ε are means over polarisations. The film is free-standing and has that mean ε, and the sunlight is AM1.5G. The sphere is far smaller than the wavelength, and a value for a range is a mean over photon energy.", "These are the figures of the magnetic order that is given, and can change much with that order. The plasma energy and colour can be far off if the moments are false. The 4f electrons of Tb are held in the core, so every transition from or to them is missing.", "The lowest plasmon is taken as the first energy at which ε₁ rises through zero with an ε₂ under 2, or under 5 if that zero is sharp. The strongest peak of energy loss can lie far higher. Over 8 eV ε₁ often grazes zero, so the plasmon can be many eV wide, and another zero could have counted. Its energy hasn't been tested against measurement.", "The remaining notes are on the crystal's structure and ground state.", "Tb is calculated as trivalent, with its 4f electrons held in the core, so their moment and levels are left out. Its PAW file is pslibrary's, regenerated with an added f projector that was set by agreement with VASP.", "r²SCAN can give a metal moments that are too large, or that the real one lacks, and can choose the wrong order."], "values": {"unscreened_plasma_energy_of_free_electrons_eV": 2.27, "least_unscreened_plasma_energy_over_polarisations_eV": 1.53, "polarisation_of_plasmon_and_onset": "across c", "lowest_plasmon_eV": 14.7, "interband_onset_eV": null, "reflectance_percent": {"450 nm": 45, "550 nm": 50, "633 nm": 50, "650 nm": 49}, "permittivity_at_633_nm": {"ε1": 7.0, "ε2": 21}, "interband_ε2": {"0.5 eV": 23, "0.75 eV": 16, "1 eV": 13, "1.25 eV": 13, "1.5 eV": 16, "2 eV": 22, "3 eV": 10, "5 eV": 9.3}, "colour_CIELAB": {"L*": 76, "a*": 0, "b*": 6, "C*": 6}, "sunlight_absorbed_by_an_opaque_piece_percent": 54, "daylight_through_a_10_nm_film_percent": 27, "width_of_hyperbolic_range_eV": 0.0, "absorption_of_a_small_sphere_in_water_um2_per_um3": {"400 to 700 nm": 16, "700 to 1350 nm": 4.7}, "mean_interband_ε2_from_800_to_2500_nm": 15}, "structure": {"cell": {"a": 4.238, "c": 15.565}, "sites": [["Tb", "4e", 0, 0, 0.1776], ["Sc", "4c", 0, 0.5, 0], ["Ge", "4e", 0, 0, 0.373]], "relaxed_in": "r²SCAN", "starting_structure": "a calculated one from the Materials Project"}, "ground_state": {"method": "r²SCAN", "program": "our DFT code", "energy_above_hull_meV_per_atom": 0, "magnetic_order_without_4f_moments": "ferromagnetic"}, "notes_on_the_results": {"notes": ["The free electrons' plasma energy is 2.27 eV (2.6 across c and 1.5 along c). The plasmon is given for light polarised across c, where the crystal conducts best. That polarisation's ε₁ first rises through zero at 0.69 eV, but with an ε₂ of 19 that is too damped to count as a plasmon. The lowest zero that is sharp, or has little loss, is the plasmon at 14.70 eV.", "Up to 8 eV, the mean ε₂ of the transitions between bands has local peaks of 21 at 2.0 eV and 11 at 4.6 eV. For light polarised across c, the ε₂ of the transitions between bands is already over 1 at 0.3 eV, the lowest energy that is looked at, so no onset is given. A clear window, in which it stays under 1 just above the plasmon, is looked for only where the plasmon lies under 5 eV.", "At 633 nm, by axis, ε is 7.8 + 16i across c and 5.5 + 32i along c. Depending on the polarisation, it reflects 45% across c and 58% along c, a contrast of 13 points.", "The absorption of a small sphere of it in water has no strong, clear peak between 0.5 and 5 eV, but rises to 47 μm² per μm³ by 5 eV. The sphere's plasmon needs ε₁ near −3.5 and a small ε₂.", "From 5.09 eV to 6.27 eV, ε₁ is negative for one polarisation and positive for another, and that is the widest of several such stretches. But to count as hyperbolic it has to be larger in size than ε₂ in both, and no such range is 0.05 eV wide. Within that stretch it comes nearest at 5.92 eV, where ε is −2.2 + 7.3i across c and 1.4 + 8.1i along c."]}, "run_times": {"this_property": ["Our DFT code, r²SCAN single point with independent-particle optics (6 atoms, 784 k-points, 60 empty bands, spin-polarised): 13 min on 4 vCPUs (AMD EPYC)."]}}